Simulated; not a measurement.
{"formula": "TlFeScCl6", "space_group": "C2", "property": "magnetic ground state among collinear orders", "method": {"name": "r²SCAN+U+rVV10 (U = 2.5 eV on Fe)", "program": "dft", "known_error": "On oxides and halides with a U in our tests, it told rightly whether a magnet has a net moment or is an antiferromagnet in 158 of 184, missed measured ordered moments by 0.3 μB on average, and gave an order to 10 of 11 that really have none. Its competing phases and elements may have used any of our builds. Put on one zero, their energies agreed within 0.13 meV per atom in nine of ten, but about one magnetic run in fifty ended in another state."}, "notes": ["The moments are spins alone, and a site's is that within a sphere whose radius is about 0.4 of its atom's shortest bond.", "A label such as Cl2 counts that element's sites, in the structure's order.", "The values with spin–orbit coupling rest on a further run, with no atom moved and the spins started along c. All the others leave it out.", "The crystal's structure is within 0.1 Å of space group P312.", "In our tests on five chlorides and bromides, the gap in r²SCAN with a U was up to 1.5 eV too narrow.", "With a U, an order of the d orbitals can distort a crystal far more than it really does."], "caution": "Some of these results are doubtful; see the notes after them.", "structure": {"cell": {"a": 6.465, "b": 11.199, "c": 6.898, "beta": 90.22}, "sites": [["Tl", "2a", 0, 0, 0], ["Fe", "2b", 0, 0.6663, 0.5], ["Sc", "2b", 0, 0.3316, 0.5], ["Cl", "4c", 0.1264, 0.5002, 0.706], ["Cl", "4c", 0.1842, 0.8139, 0.7048], ["Cl", "4c", 0.1859, 0.1874, 0.7102]], "relaxed_in": "r²SCAN+U+rVV10 (U = 2.5 eV on Fe)", "starting_structure": "a calculated one from the Alexandria database"}, "values": {"magnetic_order": "antiferromagnetic", "kind_of_order_is_decided_in_this_method": false, "net_moment_μB_per_formula_unit": 0.0, "site_moments_μB": {"Fe": [3.62, -3.62], "Cl2": [0.03, -0.03], "Cl1": [0.03, -0.03]}, "with_spin_orbit": {"sizes_of_spin_moments_μB": {"Fe": 3.62}}, "without_it_on_the_same_k_points": {"sizes_of_spin_moments_μB": {"Fe": 3.62}}, "list_of_orders": [{"order": "the ground state's order (spins opposed in 2/3 of the Fe–Fe pairs at 6.47 Å and all at 6.90 Å)", "energy_meV_per_magnetic_atom": -0.3}, {"order": "spins opposed in 2/3 of the Fe–Fe pairs at 6.47 Å and none at 6.90 Å", "energy_meV_per_magnetic_atom": -0.3}, {"order": "spins opposed in none of the Fe–Fe pairs at 6.47 Å and all at 6.90 Å", "energy_meV_per_magnetic_atom": -0.3}, {"order": "parallel spins", "energy_meV_per_magnetic_atom": 0}]}, "ground_state": {"method": "r²SCAN+U+rVV10", "program": "dft", "energy_above_hull_meV_per_atom": 25}, "notes_on_the_results": {"notes": ["By their coarse meshes of k-points, the list's energies can be several meV off.", "The lowest orders that were compared lie within 1 meV per magnetic atom of each other, so in this method the crystal would order only below about 10 K, if at all, unless other pairs of spins couple more strongly.", "The crystal's relaxation began in space group P312 with 9 atoms in the primitive cell, and didn't keep that symmetry.", "The magnetic order is undecided, since the lowest states are too close to rank with confidence. One of them has a net moment of 4.0 μB per formula unit, and the values are for another. Spins are opposed in 2/3 of the Fe–Fe pairs at 6.47 Å and in all at 6.90 Å. The spins form alternating (1 1 −1) layers, 4.4 Å apart. With its spins parallel, the net moment is 4.00 μB per formula unit, which counts the spin outside the spheres too.", "This is the lowest state found from seven collinear starts. The list's distances and energies, per Fe, are from rougher runs with fewer k-points, on the structure relaxed from parallel spins. With the full k-points, and relaxed only where that promised a gain, this state lies 0.3 meV per Fe below parallel spins. Relaxing this order promised next to no gain, so its structure is the one to which the parallel start relaxed. The gap depends on the order: in r²SCAN+U+rVV10 and on the same k-points, another state, with a net moment of 4.0 μB per formula unit, has a gap that is 0.06 eV narrower. The list leaves out the state without moments, which lies at +2154.", "The electrons with a U may settle in several states, and this is the lowest that a search found in this cell. The orbitals with a U have less symmetry than the starting structure, and the atoms were free to follow. A run that starts from free atoms' orbitals, with high parallel spins, ends instead in another insulating state. That lies 3 meV per atom above the lowest state that a search of the orbitals finds, with both on a starting guess that a learned potential had relaxed and DFT hadn't."]}}